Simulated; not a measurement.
{"formula": "K2SrMgCl6", "space_group": "P2_1/c", "property": "orbital make-up of the electronic states", "method": {"name": "r²SCAN+rVV10, with Löwdin's projections of the states", "program": "our DFT code", "known_error": "In our tests on 61 crystals, our DFT code and VASP agreed within 0.05 eV on a centre and 1 point on a share nine times in ten, but another choice of orbitals often changes a share by 10 to 60% of itself, and typically moves a centre by 0.1 eV, or by 0.3 for an early metal's d and 0.7 for a metal's p."}, "notes": ["Our DFT code projects the states on free atoms' orbitals, made orthogonal by Löwdin's method, and our own script averages over energy, so counts and shares are approximate.", "A shell's centre is the mean energy of the middle 80% of its filled states, over all its element's atoms, and its marks are the means around their 10% and 90% points. Its count includes its share of the bonds, so a formally empty shell has one too.", "Energies are from the valence-band top, and states are counted down to −17 eV. A shell may have gaps between its marks, so its centre is a mean and needn't be a level. Weight in a distant band can pull a mark far out, and the centre too.", "The shares of the highest filled and the lowest empty state are means over any states that are degenerate with them. Those within 0.3 eV can differ, since a flatter band nearby can outweigh that state.", "The empty d shell of Sr is projected on for the shares, and not for the counts.", "The d shell of Sr is wide enough to take in part of the neighbours' states, so its weight in the filled states can be too high.", "The remaining notes are on the crystal's structure and ground state.", "The gap of a halide in r²SCAN+rVV10 is typically 25 to 35% too narrow, by our tests."], "caution": "Some of these results are doubtful; see the notes after them.", "values": {"filled_shells": {"K 3p": {"electrons_per_atom": 6.0, "centre_eV": -10.9, "lower_mark_eV": -10.9, "upper_mark_eV": -10.8}, "Cl 3p": {"electrons_per_atom": 5.8, "centre_eV": -0.86, "lower_mark_eV": -2.0, "upper_mark_eV": -0.1}}, "shares_within_0.3_eV_of_the_valence_band_top_percent": {"Cl 3p": 98, "Sr 4d": 1, "the rest": 1}, "shares_within_0.3_eV_of_the_conduction_band_bottom_percent": {"Cl 3p": 2, "Sr 4d": 1, "the rest": 97}, "shares_of_the_highest_filled_state_percent": {"Cl 3p": 99, "the rest": 1}, "shares_of_the_lowest_empty_state_percent": {"the rest": 99}}, "structure": {"cell": {"a": 7.097, "b": 7.465, "c": 12.418, "beta": 124.27}, "sites": [["K", "4e", 0.2762, 0.0723, 0.7525], ["Sr", "2a", 0, 0, 0], ["Mg", "2d", 0.5, 0, 0.5], ["Cl", "4e", 0.1682, 0.0264, 0.2681], ["Cl", "4e", 0.2612, 0.6824, 0.0499], ["Cl", "4e", 0.3766, 0.2149, 0.053]], "relaxed_in": "r²SCAN+rVV10", "starting_structure": "a calculated one from the Alexandria database"}, "ground_state": {"method": "r²SCAN+rVV10", "program": "our DFT code", "energy_above_hull_meV_per_atom": 29, "magnetic_order": "none"}, "notes_on_the_results": {"notes": ["The highest energy at which K 3p holds most of the states is −10.80 eV, and the next band begins 7.85 eV above that.", "The rest of the states lies in shells that aren't named, such as most elements' outer s, or in no orbital, as between the atoms. At the conduction-band bottom it is so large that the named shells are a poor description. Most metals' empty p shells aren't projected on, so their neighbours' counts and shares take in part of that weight."]}, "run_times": {"this_property": ["Our DFT code, r²SCAN+rVV10 single point with density of states, 2 runs (20 atoms, 48 k-points, 384-point k-mesh for the density of states): 65 to 85 s each on 16 vCPUs (Intel Xeon).", "Of these, the runs added for the analysis of the shells (methods run: r²SCAN+rVV10) used 23 vCPU-minutes.", "Of these, the runs added for the analysis of the band edges (methods run: r²SCAN+rVV10) used 17 vCPU-minutes.", "A calculation may also rest on runs that weren't added for it."]}}